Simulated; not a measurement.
{"formula": "Ag2AuSn2", "space_group": "P-1", "property": "Mössbauer parameters", "of": {"nucleus": "119Sn"}, "method": {"name": "r²SCAN", "program": "dft", "known_error": "In our tests its isomer shifts missed 27 measured ones by 0.12 mm/s on average, and its splittings were typically a quarter off, and too large for tin(II)."}, "notes": ["The parameters are for atoms at rest. Velocities are for the γ ray of 23.87 keV. The splitting has the sign of eQVzz, for the excited level's tabulated quadrupole moment Q of −132 mb (Stone, IAEA, INDC(NDS)-0833, 2021).", "The isomer shift is against CaSnO₃ or SnO₂, from the density at the nucleus by a straight line that is fitted to the measured shifts of 27 sites. How well it ranks similar crystals hasn't been tested.", "Spin–orbit coupling is left out, which can move the gradients at and beside Au and Sn. In our tests it moved some heavy elements' by next to nothing, and Bi's in Bi₂Se₃ by over half.", "The remaining notes are on the crystal's structure and ground state.", "The crystal's structure is within 0.1 Å of space group C2/m.", "r²SCAN puts grey tin, the reference for Sn, about 0.1 eV per atom too far below white tin, the metal (against the real difference in Mehl et al., arXiv:2010.07168). So a metal's formation energy can be about 0.1 eV too high for each Sn atom, as our fit to measured intermetallics also finds, with a wide scatter. That changes its energy above the hull only where elemental Sn is a competing phase."], "structure": {"cell": {"a": 4.212, "b": 5.171, "c": 5.62, "alpha": 82.17, "beta": 89.79, "gamma": 65.89}, "sites": [["Ag", "2i", 0.2996, 0.3999, 0.1782], ["Au", "1a", 0, 0, 0], ["Sn", "2i", 0.392, 0.2187, 0.6844]], "relaxed_in": "r²SCAN", "starting_structure": "a calculated one from the Alexandria database"}, "values": {"sites": {"Sn": {"isomer_shift_mm_per_s": 2.35, "quadrupole_splitting_mm_per_s": 0.37, "Vzz_1e21_V_per_m2": -4.26, "asymmetry": 0.49, "Vzz_axis": "towards a neighbouring Ag"}}}, "ground_state": {"method": "r²SCAN", "program": "dft", "energy_above_hull_meV_per_atom": 79, "magnetic_order": "none"}, "notes_on_the_results": {"notes": ["By Löwdin's projections, Sn's valence shell holds 1.67 s and 2.82 p electrons, of which the p orbital along the axis of Vzz holds 0.97 electrons, and the two across it 0.92 each on average. These counts move charge from anions to cations, so they compare only between sites with like neighbours, and to about 0.03 electron. In our tests an imbalance of under 0.2 electron followed the gradient poorly. In a few test crystals an s electron was worth about +3.6 mm/s of shift, and a p electron −0.4."]}, "run_times": {"this_property": ["r²SCAN single point with electric field gradients, 2 runs (5 atoms): 23 s (1,848 k-points) and 50 s (4,096 k-points) on 16 vCPUs (AMD EPYC).", "r²SCAN single point (5 atoms, 960 k-points): 22 s on 16 vCPUs (AMD EPYC).", "Together these used 25 vCPU-minutes."]}}